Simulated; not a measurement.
{"formula": "YPtAu2", "space_group": "I-4m2", "property": "Mössbauer parameters", "of": {"nucleus": "197Au"}, "method": {"name": "r²SCAN", "program": "dft", "known_error": "Those of linear gold(I) were 11 to 38% too small, and those of square-planar gold(III) up to 1.9 mm/s off, most of all where the measured one is near zero."}, "notes": ["Spin–orbit coupling is left out, which can move the gradients at and beside Pt and Au. In our tests it moved some heavy elements' by next to nothing, and Bi's in Bi₂Se₃ by over half.", "The line was fitted to shifts from −1.47 to +2.45 mm/s, so one outside that range may be further off."], "values": {"sites": {"Au1": {"isomer_shift_mm_per_s": null, "quadrupole_splitting_mm_per_s": -2.45, "Vzz_1e21_V_per_m2": -23.1, "asymmetry": 0, "Vzz_axis": "along c"}, "Au2": {"isomer_shift_mm_per_s": null, "quadrupole_splitting_mm_per_s": 0.88, "Vzz_1e21_V_per_m2": 8.28, "asymmetry": 0, "Vzz_axis": "along c"}}}, "structure": {"cell": {"a": 4.158, "c": 8.653}, "sites": [["Y", "2a", 0, 0, 0], ["Pt", "2c", 0, 0.5, 0.25], ["Au", "2b", 0, 0, 0.5], ["Au", "2d", 0, 0.5, 0.75]], "relaxed_in": "r²SCAN", "starting_structure": "a calculated one from the Alexandria database"}, "ground_state": {"method": "r²SCAN", "program": "dft", "energy_above_hull_meV_per_atom": 69, "magnetic_order": "none"}, "notes_on_the_results": {"notes": ["The parameters are for atoms at rest. Velocities are for the γ ray of 77.3 keV. The splitting has the sign of eQVzz, for the ground level's tabulated quadrupole moment Q of +547 mb (Stone, IAEA, INDC(NDS)-0833, 2021). A site's number counts its element's sites in the structure's order.", "At Au1 the isomer shift comes out as +3.29 mm/s.", "At Au2 the isomer shift comes out as +2.40 mm/s.", "By Löwdin's projections in the DFT code, Au1's d orbitals hold 9.65 electrons, and dxy + dx²−y² − (dxz + dyz)/2 − dz² is −0.04, with z along the axis of Vzz; Au2's d orbitals hold 9.62 electrons, and dxy + dx²−y² − (dxz + dyz)/2 − dz² is −0.01, with z along the axis of Vzz. These counts move charge from anions to cations, so they compare only between sites with like neighbours, and to about 0.03 electron. A positive imbalance makes Vzz more positive, but uneven p orbitals, which aren't counted, often outweigh it.", "The isomer shift is against a source in Pt, from the density at the nucleus by a straight line that is fitted to the measured shifts of 12 sites. It misses those by nearly a fifth of their range, so the shift isn't given as a value."]}, "run_times": {"this_property": ["r²SCAN single point with electric field gradients (4 atoms, 16,000 k-points): 5.2 min on 4 vCPUs (Intel Xeon).", "r²SCAN single point with electric field gradients on a coarser k-mesh as a check (4 atoms, 5,488 k-points): 80 s on 4 vCPUs (Intel Xeon).", "r²SCAN single point (4 atoms, 3,200 k-points): 51 s on 4 vCPUs (Intel Xeon).", "Together these used 29 vCPU-minutes."]}}